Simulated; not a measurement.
{"formula": "Nb12RhSn3", "space_group": "Pmmm", "property": "Mössbauer parameters", "of": {"nucleus": "119Sn"}, "method": {"name": "r²SCAN", "program": "dft", "known_error": "In our tests its isomer shifts missed 27 measured ones by 0.12 mm/s on average, and its splittings were typically a quarter off, and too large for tin(II)."}, "notes": ["The parameters are for atoms at rest. Velocities are for the γ ray of 23.87 keV. The splitting has the sign of eQVzz, for the excited level's tabulated quadrupole moment Q of −132 mb (Stone, IAEA, INDC(NDS)-0833, 2021). A site's number counts its element's sites in the structure's order.", "The isomer shift is against CaSnO₃ or SnO₂, from the density at the nucleus by a straight line that is fitted to the measured shifts of 27 sites. How well it ranks similar crystals hasn't been tested.", "Spin–orbit coupling is left out, which can move the gradients at and beside Sn. In our tests it moved some heavy elements' by next to nothing, and Bi's in Bi₂Se₃ by over half."], "structure": {"cell": {"a": 5.24, "b": 5.259, "c": 10.581}, "sites": [["Nb", "2m", 0, 0.2565, 0], ["Nb", "2n", 0, 0.2425, 0.5], ["Nb", "2s", 0.5, 0, 0.116], ["Nb", "2s", 0.5, 0, 0.3699], ["Nb", "4x", 0.2533, 0.5, 0.2434], ["Rh", "1f", 0.5, 0.5, 0], ["Sn", "1h", 0.5, 0.5, 0.5], ["Sn", "2q", 0, 0, 0.2505]], "relaxed_in": "r²SCAN", "starting_structure": "a calculated one from the Alexandria database"}, "values": {"sites": {"Sn1": {"isomer_shift_mm_per_s": 1.39, "quadrupole_splitting_mm_per_s": -0.22, "Vzz_1e21_V_per_m2": 2.65, "asymmetry": 0.26, "Vzz_axis": "along c"}, "Sn2": {"isomer_shift_mm_per_s": 1.42, "quadrupole_splitting_mm_per_s": -0.06, "Vzz_1e21_V_per_m2": 0.73, "asymmetry": 0.12, "Vzz_axis": "along c"}}, "mean_isomer_shift_mm_per_s": 1.41}, "ground_state": {"method": "r²SCAN", "program": "dft", "energy_above_hull_meV_per_atom": 12, "magnetic_order": "none"}, "notes_on_the_results": {"notes": ["By Löwdin's projections, Sn1's valence shell holds 1.19 s and 3.03 p electrons, of which the p orbital along the axis of Vzz holds 1.00 electrons, and the two across it 1.01 each on average; Sn2's valence shell holds 1.18 s and 2.98 p electrons, of which the p orbital along the axis of Vzz holds 0.99 electrons, and the two across it 1.00 each on average. These counts move charge from anions to cations, so they compare only between sites with like neighbours, and to about 0.03 electron. In our tests an imbalance of under 0.2 electron followed the gradient poorly. In a few test crystals an s electron was worth about +3.6 mm/s of shift, and a p electron −0.4."]}, "run_times": {"this_property": ["r²SCAN single point with electric field gradients, 2 runs (16 atoms): 15 s (294 k-points) and 21 s (648 k-points) on 16 vCPUs (AMD EPYC).", "r²SCAN single point (16 atoms, 294 k-points): 25 s on 16 vCPUs (AMD EPYC).", "Together these used 16 vCPU-minutes."]}}